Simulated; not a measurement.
{"formula": "Mg4CdS5", "space_group": "I-4m2", "property": "point defect", "of": {"defect": "S vacancy", "site": ["S", "4f", 0, 0.5, 0.054]}, "method": {"name": "r²SCAN supercell at one k-point, searched from several starting structures in PBEsol, corrected for its size, and set against HSE06's band edges", "program": "VASP 6.6.1, with our DFT code for the band edges and the permittivity, and pydefect 0.10.1 for the correction", "known_error": "Seven anion vacancies' levels were 0.6 eV from measured ones on average; formation energies were 0.5 eV off for Schottky and Frenkel pairs, nearly all in halides, and a like calculation of neutral oxygen vacancies was 0.8 eV off."}, "notes": ["The remaining notes are on the crystal's structure and ground state.", "The gap in r²SCAN is typically 20 to 30% too narrow, by our tests."], "values": {"host_band_gap_eV": 3.74, "stable_charges": [2, 0, -1], "transition_levels": [{"charges": "+2/0", "above_valence_band_eV": 1.63, "below_conduction_band_eV": 2.1}, {"charges": "0/-1", "above_valence_band_eV": 3.72, "below_conduction_band_eV": 0.01}], "formation_energy_with_fermi_level_at_valence_band_top_eV": {"+2": -1.44, "+1": 0.5, "0": 1.83, "-1": 5.55, "-2": 9.59}, "formation_energy_with_fermi_level_in_mid_gap_eV": 1.83, "growth_for_these_energies": {"favours_the_defect": "most", "chemical_potentials_from_elements_at_0_K_eV": {"S": -1.62}, "in_equilibrium_with": ["the phases into which the crystal would decompose, in its place", "elemental Cd", "solid CdS from the Materials Project"]}, "opposite_growth": {"chemical_potentials_from_elements_at_0_K_eV": {"S": 0.0}, "in_equilibrium_with": ["the phases into which the crystal would decompose, in its place", "elemental S"], "adds_to_formation_energy_eV": 1.62}, "unpaired_electrons": {"+2": 0, "0": 0, "-1": 1}, "capture_of_a_carrier": {"charge_before": 1, "captures": "hole", "zero_phonon_line_eV": 1.94, "relaxation_energy_eV": 1.18, "mean_phonon_energy_meV": 19, "huang_rhys_factor": 61.9, "classical_barrier_to_nonradiative_capture_eV": 0.12, "emission_peak_if_radiative_eV": 0.76, "emission_width_at_300_K_eV": 0.6}}, "structure": {"cell": {"a": 4.037, "c": 28.479}, "sites": [["Mg", "4e", 0, 0, 0.2009], ["Mg", "4e", 0, 0, 0.3974], ["Cd", "2a", 0, 0, 0], ["S", "2c", 0, 0.5, 0.25], ["S", "4f", 0, 0.5, 0.054], ["S", "4f", 0, 0.5, 0.6518]], "relaxed_in": "r²SCAN", "starting_structure": "a calculated one, made by putting other elements into a structure from the Materials Project or the Crystallography Open Database and relaxing it with the learned potential PET-OMat"}, "ground_state": {"method": "r²SCAN", "program": "our DFT code", "energy_above_hull_meV_per_atom": 27, "magnetic_order": "none"}, "notes_on_the_results": {"notes": ["Charges from +2 to −2 were calculated, in a supercell of 90 atoms whose images lie 12.1 Å apart. There, at one mean-value k-point, away from Γ, VASP relaxed 15 defect structures with PBEsol, and then, with r²SCAN, the best at each charge that the defect held. A relaxation stops, often at its first step in the second functional, once it is predicted to gain under 4 meV more in the first or 8 meV in the second, and that gain is counted. One that runs out of steps may have up to 50 meV left. The size correction (after Kumagai and Oba) uses a static permittivity of 6.7 to 6.8 by axis. Of three sites it is on the one that is lowest at a charge of +2, by 0.37 and 0.45 eV in PBEsol. Its other charges were started only there, and on another site its levels may differ.", "Aligned by the mean electrostatic potential, HSE06's valence-band top lies 0.43 eV below r²SCAN's, and its conduction-band bottom 0.06 eV above r²SCAN's, whose gap is 3.25 eV with the supercell's settings. Unless it is said below, a deep level stays put while those edges move, so its depth changes by that edge's shift.", "The level (+2/0) takes more than one electron at once (negative U), and there the charge +1 lies 0.31 eV higher.", "At a charge of +2, its 2 nearest Mg (at first 2.45 Å away) move about 0.65 Å outwards, and its 2 nearest Cd (at first 2.54 Å away) move about 0.65 Å outwards. At a charge of 0, its 2 nearest Mg (at first 2.45 Å away) move by under 0.05 Å on average, and its 2 nearest Cd (at first 2.54 Å away) move about 0.6 Å inwards. At a charge of −1, with one unpaired electron and 44% of the atoms' spin on two Cd, its 2 nearest Mg (at first 2.45 Å away) move about 0.15 Å inwards, and its 2 nearest Cd (at first 2.54 Å away) move about 0.7 Å inwards.", "These energies put the crystal 27 meV per atom above its competing phases of other formulas, which is within the functional's error, so it is taken as level with them, which narrows the chemical potentials' range or fixes them.", "At a charge of +1 the defect can capture a hole from the valence-band top, which frees 1.94 eV. The atoms then move, by 10.4 amu^½ Å in mass-weighted distance, and give 1.18 eV to phonons, so the emission peaks at 0.76 eV. Of that relaxation, 0.17 eV is the correction for the cell's size, mostly for the ions' polarisation beyond it. The motion and its forces are only those within the cell. By the forces that set off that motion, the phonons' mean energy is 19 meV, and so the Huang–Rhys factor is 62. That makes the band 0.35 eV wide at half its height in the cold, and 0.60 eV at 300 K. The two states' parabolas cross 0.12 eV up, which is the classical barrier to capture without light. Any error in HSE06's gap passes into these energies. This capture is at the level (+2/+1), 1.94 eV above the valence-band top and 1.80 eV below the conduction-band bottom. That isn't among the levels above, since the state at a charge of +1 misses being stable by 0.31 eV where it comes nearest. In that state, with one unpaired electron and 38% of the atoms' spin on two Cd, its 2 nearest Mg (at first 2.45 Å away) move about 0.3 Å outwards, and its 2 nearest Cd (at first 2.54 Å away) move by under 0.05 Å on average. Stiff modes rule the phonons' mean energy, so the Huang–Rhys factor is a lower bound. In our tests in GaN, this method's emission peaks were 0.15 to 0.9 eV too low.", "With the Fermi level less than 0.72 eV above the valence-band top its energy is below zero, so it would form until it had pushed the Fermi level back.", "At a charge of −2, where it isn't stable, the last carriers may be the band's own, which only so small a cell holds near the defect. The level (0/−1) lies inside r²SCAN's own conduction band, and would leave the gap if it moved with that edge to HSE06's. The level (0/−1) lies so near the conduction-band bottom that the charge −1 may not be stable. HSE06 often makes so wide a gap too narrow, by a few tenths of an eV or, in the widest, by over 2 eV, so levels may lie further from one edge or both than is given, and one just inside the true gap may be missed. The edges' error also passes into the formation energies of charged states, and of those with a shallow or localised carrier.", "The remaining notes are on the crystal's structure and ground state.", "Another structure of this formula, one from Alexandria in space group P3m1, lies 6 meV per atom below the crystal."]}, "run_times": {"this_property": ["Our DFT code, r²SCAN single point (10 atoms, 49 k-points): 7 s on 4 vCPUs (AMD EPYC).", "Our DFT code, HSE06 single point (10 atoms, 25 k-points): 17 s on 16 vCPUs (AMD EPYC).", "Our DFT code, r²SCAN single point with band energies (10 atoms, 81 k-points, bands at 4 k-points): 8 s on 4 vCPUs (AMD EPYC).", "Our DFT code, r²SCAN DFPT Γ-point phonons, permittivity and Born charges with their ground state (10 atoms, 49 k-points, further k-points of its own for the field's response): 24 s on 16 vCPUs (AMD EPYC).", "pydefect, finite-size charge corrections, 18 runs: 2 to 3 s each on 4 vCPUs, summing to 39 s.", "Its runs, timed or not, include those on the perfect crystal, and any on an element, but not those behind its hull of competing phases."]}}